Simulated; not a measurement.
{"formula": "Sc2AuSe", "space_group": "Cmcm", "property": "Bader charges", "method": {"name": "r²SCAN, with Bader's analysis of the density", "program": "our DFT code", "known_error": "In our tests on over 100 crystals, our DFT code's and VASP's mean charges of an element differed by 0.01 e in the median, and by about 0.3 e at most, in perchlorates, where our DFT code's match a calculation with all the electrons."}, "notes": ["A Bader charge is not an oxidation state: in a salt it's usually smaller, and in an alloy it also counts how the atoms share the space.", "Our own script averages the atoms' charges, and gives any maximum of the density on a bond between two like atoms of a non-metal or metalloid to those atoms.", "Electrons between the atoms, as in an electride, count as an atom's unless the density has a maximum there.", "The values leave out spin–orbit coupling."], "values": {"mean_charges_e": {"Sc": 1.65, "Au": -1.81, "Se": -1.49}, "mean_basin_volumes_Å3": {"Sc": 11.4, "Au": 29.6, "Se": 29.4}}, "structure": {"cell": {"a": 3.753, "b": 21.577, "c": 4.043}, "sites": [["Sc", "4c", 0, 0.066, 0.25], ["Sc", "4c", 0, 0.3221, 0.25], ["Au", "4c", 0, 0.4523, 0.25], ["Se", "4c", 0, 0.1927, 0.25]], "relaxed_in": "r²SCAN", "starting_structure": "a calculated one from the Alexandria database"}, "ground_state": {"method": "r²SCAN", "program": "our DFT code", "energy_above_hull_meV_per_atom": 4, "magnetic_order": "none"}, "run_times": {"this_property": ["Our DFT code, r²SCAN single point with Bader charges (8 atoms, 540 k-points): 18 s on 4 vCPUs (AMD EPYC)."]}}